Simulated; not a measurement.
{"formula": "La2Ga2Al", "space_group": "P4/mbm", "property": "electric field gradients and quadrupole couplings", "method": {"name": "r²SCAN", "program": "dft", "known_error": "In our tests on 74 crystals, 83 quadrupole couplings of various elements lay typically 10% from the measured ones, and within 25% four times in five, though small ones can be far off."}, "notes": ["The gradients are for atoms at rest. Vzz is the tensor's principal value of largest size. A coupling is the size of eQVzz/h, for the isotope's tabulated quadrupole moment Q (Stone, IAEA, INDC(NDS)-0833, 2021)."], "caution": "Some of these results are doubtful; see the notes after them.", "values": {"sites": {"La": {"Vzz_1e21_V_per_m2": 5.83, "asymmetry": 0.57, "isotope": "139La", "quadrupole_coupling_size_MHz": 29.0, "highest_NQR_line_MHz": 6.0}, "Ga": {"Vzz_1e21_V_per_m2": -7.0, "asymmetry": 0.67, "isotope": "69Ga", "quadrupole_coupling_size_MHz": 28.9, "highest_NQR_line_MHz": 15.5}, "Al": {"Vzz_1e21_V_per_m2": -0.97, "asymmetry": 0.0, "Vzz_axis": "along c", "isotope": "27Al", "quadrupole_coupling_size_MHz": 3.44, "highest_NQR_line_MHz": 1.03}}}, "structure": {"cell": {"a": 7.273, "c": 4.764}, "sites": [["La", "4g", 0.1743, 0.6743, 0], ["Ga", "4h", 0.3728, 0.8728, 0.5], ["Al", "2b", 0, 0, 0.5]], "relaxed_in": "r²SCAN", "starting_structure": "a calculated one from the Alexandria database"}, "ground_state": {"method": "r²SCAN", "program": "dft", "energy_above_hull_meV_per_atom": 76, "magnetic_order": "none"}, "notes_on_the_results": {"notes": ["By Löwdin's projections, Al's p orbital along the axis of Vzz holds 0.83 electrons, and the two across it 0.67 each on average. These counts move charge from anions to cations, so they compare only between sites with like neighbours, and to about 0.03 electron. In our tests an imbalance of under 0.2 electron followed the gradient poorly.", "At La and Ga, a coarser mesh of k-points may change the gradient by up to a quarter, or by 0.04 × 10²¹ V/m² where it is small.", "The remaining notes are on the crystal's structure and ground state.", "Another structure of this formula, one from Alexandria in space group C2/m, lies 49 meV per atom below the crystal."]}, "run_times": {"this_property": ["r²SCAN single point with electric field gradients, 2 runs (10 atoms): 13 s (784 k-points) and 30 s (1,536 k-points) on 16 vCPUs (Intel Xeon).", "r²SCAN single point (10 atoms, 350 k-points): 40 s on 4 vCPUs (Intel Xeon).", "Together these used 14 vCPU-minutes."]}}